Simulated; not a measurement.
{"formula": "SiTeSe", "space_group": "C2/m", "property": "orbital make-up of the electronic states", "method": {"name": "r²SCAN+rVV10, with Löwdin's projections of the states", "program": "our DFT code", "known_error": "In our tests on 61 crystals, our DFT code and VASP agreed within 0.05 eV on a centre and 1 point on a share nine times in ten, but another choice of orbitals often changes a share by 10 to 60% of itself, and typically moves a centre by 0.1 eV, or by 0.3 for an early metal's d and 0.7 for a metal's p."}, "notes": ["Our DFT code projects the states on free atoms' orbitals, made orthogonal by Löwdin's method, and our own script averages over energy, so counts and shares are approximate.", "A shell's centre is the mean energy of the middle 80% of its filled states, over all its element's atoms, and its marks are the means around their 10% and 90% points. Its count includes its share of the bonds, so a formally empty shell has one too.", "Energies are from the Fermi level, and states are counted down to −17 eV. A shell may have gaps between its marks, so its centre is a mean and needn't be a level. Weight in a distant band can pull a mark far out, and the centre too.", "Densities of states are of both spins, and are converged to about 5%, except beside narrow peaks and in dips. Those at the Fermi level are averaged over about 0.1 eV, so beside a steep edge they take in its tail.", "The rest of the states lies in shells that aren't named, such as most elements' outer s, or in no orbital, as between the atoms.", "These states are calculated without spin–orbit coupling, which would split Se 4p and Te 5p."], "structure": {"cell": {"a": 15.074, "b": 3.353, "c": 7.93, "beta": 118.08}, "sites": [["Si", "4i", 0.0335, 0, 0.1666], ["Te", "4i", 0.1045, 0, 0.742], ["Se", "4i", 0.3527, 0, 0.7021]], "relaxed_in": "r²SCAN+rVV10", "starting_structure": "a calculated one from the Alexandria database"}, "values": {"filled_shells": {"Si 3p": {"electrons_per_atom": 2.5, "centre_eV": null, "lower_mark_eV": null, "upper_mark_eV": -2.3}, "Te 5s": {"electrons_per_atom": 1.9, "centre_eV": -10.99, "lower_mark_eV": -12.1, "upper_mark_eV": -6.3}, "Te 5p": {"electrons_per_atom": 4.1, "centre_eV": -2.44, "lower_mark_eV": -5.1, "upper_mark_eV": -0.5}, "Se 4p": {"electrons_per_atom": 4.4, "centre_eV": -3.39, "lower_mark_eV": -7.0, "upper_mark_eV": -1.4}}, "states_at_the_fermi_level_per_eV_per_atom": 0.35, "mean_states_per_eV_per_atom_in_ranges_from_the_fermi_level": {"−1.5 to 0 eV": 0.46, "−0.3 to 0 eV": 0.32, "0 to 0.3 eV": 0.44, "0 to 1.5 eV": 0.16}, "shares_at_the_fermi_level_percent": {"Te 5p": 89, "Se 4p": 4, "Si 3p": 2, "Te 5s": 1, "the rest": 4}, "states_at_the_fermi_level_per_eV_per_atom_of_its_element": {"Si 3p": 0.024, "Te 5s": 0.007, "Te 5p": 0.93, "Se 4p": 0.045}}, "ground_state": {"method": "r²SCAN+rVV10", "program": "our DFT code", "energy_above_hull_meV_per_atom": 111, "magnetic_order": "none"}, "notes_on_the_results": {"notes": ["Part of Si 3p lies far down, among the s bands, which pull its lower mark down to −13.2 eV, and can pull its centre too, which comes out at −5.57 eV, so neither is given as a value.", "Within 1.5 eV of the Fermi level the density of states, per eV and atom and averaged over about 0.1 eV, is highest (0.93) at −1.40 eV. It stays above half of that from −2.08 to −1.07 eV. Within 1.5 eV of the Fermi level it is lowest (0.083) at +0.70 eV."]}, "run_times": {"this_property": ["Our DFT code, r²SCAN+rVV10 single point with density of states (6 atoms, 605 k-points, 4,000-point k-mesh for the density of states): 37 s on 16 vCPUs (AMD EPYC)."]}}